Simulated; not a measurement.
{"formula": "NiAl", "space_group": "Pm-3m", "property": "dilute substitutional solute", "of": {"solute": "Co"}, "method": {"name": "r²SCAN supercell, relaxed in a fixed cell and corrected for its strain", "program": "dft", "known_error": "In pure non-magnetic metals, plain r²SCAN missed 22 measured heats of solution by 0.13 eV on average and up to 0.5, 32 changes of volume by 0.6 Å³ and up to 3.8, with transition metals' the worst, and 18 bindings with a vacancy by 0.07 eV and up to 0.2, and all three heats at saturation were 0.3 to 0.7 eV too high; no compound was checked."}, "notes": ["One atom of Co took the place of one of Ni or Al in a supercell of 64 atoms that repeats every 9.9 Å, and the atoms were relaxed in the fixed cell. Each of two unlike sites was calculated.", "No site between the atoms was calculated. Each relaxation kept its starting symmetry, so a lower form with less would have been missed. Zero-point motion and the entropy of vibrations are left out."], "caution": "The crystal's structure or ground state is in some doubt; see the notes after the results.", "values": {"replaces": "Ni", "heat_of_solution_from_its_element_eV": -0.44, "chemical_potential_of_the_replaced_atom_for_that_heat_from_its_element_eV": -0.83, "heat_of_solution_at_saturation_eV": 0.14, "change_of_volume_Å3_per_solute_atom": 0.0, "solute_moment_μB": 1.1}, "structure": {"cell": {"a": 2.863}, "sites": [["Ni", "1a", 0, 0, 0], ["Al", "1b", 0.5, 0.5, 0.5]], "relaxed_in": "r²SCAN", "starting_structure": "a measured one from the Crystallography Open Database"}, "ground_state": {"method": "r²SCAN", "program": "dft", "energy_above_hull_meV_per_atom": 0, "magnetic_order": "none"}, "notes_on_the_results": {"notes": ["Its heat of solution on Ni is −0.44 eV, counted from ferromagnetic fcc Co (space group Fm-3m, lower in r²SCAN than its usual form), so dissolving it gives off heat. That is for the growth of the host that favours the solute most, with a chemical potential, counted from the element at 0 K, of −0.83 eV for Ni, in equilibrium with solid Ni₃Al₄ from the Materials Project. It would be 0.49 eV on Al, in the growth that favours each. So those differences aren't site preferences. In a growth in which the host is poorest in Ni, the Co prefers the site of Ni to that of Al by 1.56 eV. In a growth in which the host is poorest in Al, the Co prefers the site of Ni to that of Al by 0.31 eV. At saturation the heat on Ni is 0.14 eV, with chemical potentials, counted from the elements at 0 K, of −0.58 eV for Co and −0.83 eV for Ni, in equilibrium with solid CoNiAl₂ (structure by analogy). That heat depends on how stable solid CoNiAl₂ really is, for which only a predicted structure was used. The higher that is, the less dissolves. r²SCAN puts the magnetic metal Co too low in energy beside many of its compounds, so a heat that is counted from it may be some tenths of an eV too high, above all where the solute loses its moment.", "Relaxing moves the nearest atoms: 8 Al by under 0.01 Å on average; 6 Ni by 0.01 Å inwards on average. By the cell's stress and the host's bulk modulus, each atom of Co would hardly change the crystal's volume, by 0.0 Å³. The Co has a moment of 1.12 μB. A real solute's may fluctuate or be screened, which this calculation can't show, and its size and heat depend on it. The cell has a net moment of 1.50 μB, along the solute's.", "The remaining notes are on the crystal's structure and ground state.", "Learned potentials relaxed some other structures of this formula and put them higher, and DFT didn't calculate them, so one may still be lower."]}, "run_times": {"this_property": ["Choice of a supercell: 3 s on 16 vCPUs (Intel Xeon).", "r²SCAN single point, 3 runs (2 atoms, 6,912 k-points): 9 to 10 s each on 4 vCPUs (Intel Xeon), summing to 28 s.", "r²SCAN single point, 4 runs (64 atoms, spin-polarised): from 19 s (3×3×3 k-mesh) to 2.7 min (6×6×6 k-mesh) on 16 vCPUs (AMD EPYC), summing to 4.8 min.", "r²SCAN relaxation in a fixed cell, 6 runs (64 atoms, 3×3×3 k-mesh): from 13 s (2 steps) to 45 s (spin-polarised, 4 steps) on 16 vCPUs (AMD EPYC), summing to 2.4 min.", "Together these used 2.0 vCPU-hours.", "Its runs, timed or not, include those on the perfect crystal, but not any shared ones behind its elements' energies and its competing phases."]}}